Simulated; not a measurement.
{"formula": "Ca5Ni2Sb", "space_group": "I4/mcm", "property": "electric field gradients and quadrupole couplings", "method": {"name": "r²SCAN", "program": "our DFT code", "known_error": "In our tests on 74 crystals, 83 quadrupole couplings of various elements lay typically 10% from the measured ones, and within 25% four times in five, though small ones can be far off."}, "notes": ["The gradients are for atoms at rest. Vzz is the tensor's principal value of largest size. A coupling is the size of eQVzz/h, for the isotope's tabulated quadrupole moment Q (Stone, IAEA, INDC(NDS)-0833, 2021). A site's number counts its element's sites in the structure's order.", "Spin–orbit coupling is left out, which can move the gradients at and beside Sb. In our tests it moved some heavy elements' by next to nothing, and Bi's in Bi₂Se₃ by over half.", "The gradient at Ni is less sure than the known error says. In our repeats of gradients over 0.3 × 10²¹ V/m² that passed our other checks, our DFT code's and VASP's sizes differed by over a quarter at 17 of 48 sites of Ni and 12 of 44 of Ir, against 4% of all others."], "caution": "Some of these results are doubtful; see the notes after them.", "structure": {"cell": {"a": 7.636, "c": 14.828}, "sites": [["Ca", "4c", 0, 0, 0], ["Ca", "16l", 0.1755, 0.6755, 0.134], ["Ni", "8h", 0.395, 0.895, 0], ["Sb", "4a", 0, 0, 0.25]], "relaxed_in": "r²SCAN", "starting_structure": "a calculated one, made by putting other elements into a structure from the Materials Project or the Crystallography Open Database and relaxing it with the learned potential PET-OMat"}, "values": {"sites": {"Ca1": {"Vzz_1e21_V_per_m2": 3.83, "asymmetry": 0.0, "isotope": "43Ca", "quadrupole_coupling_size_MHz": 3.78, "highest_NQR_line_MHz": 0.809}, "Ca2": {"Vzz_1e21_V_per_m2": -1.54, "asymmetry": 0.36, "isotope": "43Ca", "quadrupole_coupling_size_MHz": 1.52, "highest_NQR_line_MHz": 0.322}, "Ni": {"Vzz_1e21_V_per_m2": -2.51, "asymmetry": 0.95, "isotope": "61Ni", "quadrupole_coupling_size_MHz": 9.84, "highest_NQR_line_MHz": 5.61}, "Sb": {"Vzz_1e21_V_per_m2": 4.66, "asymmetry": 0.0, "Vzz_axis": "along c", "isotope": "121Sb", "quadrupole_coupling_size_MHz": 61.2, "highest_NQR_line_MHz": 18.4}}}, "ground_state": {"method": "r²SCAN", "program": "our DFT code", "energy_above_hull_meV_per_atom": 53, "magnetic_order": "none"}, "notes_on_the_results": {"notes": ["By Löwdin's projections, Sb's p orbital along the axis of Vzz holds 1.39 electrons, and the two across it 1.45 each on average. These counts move charge from anions to cations, so they compare only between sites with like neighbours, and to about 0.03 electron. In our tests an imbalance of under 0.2 electron followed the gradient poorly.", "At Ca1, Ca2 and Ni, a coarser mesh of k-points may change the gradient by up to a quarter, or by 0.04 × 10²¹ V/m² where it is small.", "Where the asymmetry is near 1, Vzz's sign and axis say little."]}, "run_times": {"this_property": ["Our DFT code, r²SCAN single point with electric field gradients (16 atoms, 432 k-points): 20 s on 16 vCPUs (AMD EPYC).", "Our DFT code, r²SCAN single point with electric field gradients (16 atoms, 200 k-points): 28 s on 4 vCPUs (Intel Xeon).", "Our DFT code, r²SCAN single point (16 atoms, 200 k-points): 49 s on 4 vCPUs (Intel Xeon).", "Together these used 10 vCPU-minutes."]}}